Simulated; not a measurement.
{"formula": "Mg8B5N10I", "space_group": "Imma", "property": "point defect", "of": {"defect": "interstitial H"}, "method": {"name": "HSE06 supercell at one k-point, with the atoms held where r²SCAN left them after a search in PBEsol, and corrected for its size", "program": "VASP 6.6.1, with our DFT code for the band gap and the permittivities, and pydefect 0.10.1 for the correction", "known_error": "Hydrogen's levels were 0.09 eV from measured ones on average in eight semiconductors, though in wide gaps it came out deep where a shallow state is also seen."}, "notes": ["Charges from +1 to −1 were calculated, in a supercell of 96 atoms whose images lie 9.9 Å apart. There, at one mean-value k-point, away from Γ, VASP relaxed twelve defect structures with PBEsol, and then, with r²SCAN, the best at each charge that the defect held. A relaxation stops, often at its first step in the second functional, once it is predicted to gain under 4 meV more in the first or 8 meV in the second, and that gain is counted. One that runs out of steps may have up to 50 meV left. The size correction (after Kumagai and Oba) uses a static permittivity of 5.2 to 7.2 by axis.", "VASP then ran HSE06 on three of the defect's structures and on the perfect cell, with the atoms held. Those are the states that were stable in r²SCAN or might become so, and the hybrid hasn't tested any other charge. The valence-band top is the perfect cell's highest level, moved by r²SCAN's step from its k-point to the true top, and the gap of 3.9 eV is HSE06's by our DFT code. These values leave out spin–orbit coupling, which hardly changes the ground state's gap.", "Only its likeliest places were calculated, so a lower one may have been missed. Only the nearest neighbours are listed, so longer bonds may be left out.", "The remaining notes are on the crystal's structure and ground state.", "The gap in r²SCAN is typically 20 to 30% too narrow, by our tests."], "caution": "Some of these results are doubtful; see the notes after them.", "structure": {"cell": {"a": 9.347, "b": 13.526, "c": 11.18}, "sites": [["Mg", "8f", 0.2487, 0, 0], ["Mg", "8g", 0.25, 0.0657, 0.25], ["Mg", "8g", 0.25, 0.6452, 0.25], ["Mg", "8i", 0.2039, 0.25, 0.0252], ["B", "4e", 0, 0.25, 0.8463], ["B", "8h", 0, 0.0443, 0.6481], ["B", "8h", 0, 0.1138, 0.0994], ["N", "8i", 0.1425, 0.25, 0.8492], ["N", "16j", 0.1424, 0.0432, 0.65], ["N", "16j", 0.1431, 0.1152, 0.0972], ["I", "4e", 0, 0.25, 0.4031]], "relaxed_in": "r²SCAN", "starting_structure": "a measured one from the Crystallography Open Database"}, "values": {"host_band_gap_eV": 3.93, "stable_charges": [1, -1], "transition_levels": [{"charges": "+1/-1", "above_valence_band_eV": 2.87, "below_conduction_band_eV": 1.06}]}, "ground_state": {"method": "r²SCAN", "program": "our DFT code", "energy_above_hull_meV_per_atom": 13, "magnetic_order": "none"}, "notes_on_the_results": {"notes": ["As the Fermi level rises through the gap, the defect's charge goes from +1 to −1. (+1/−1) lies 2.87 eV above the valence-band top and 1.06 eV below the conduction-band bottom. It takes more than one electron at once (negative U), and there the charge 0 lies 0.90 eV higher by a hydrogen-like estimate.", "Counting from the valence-band top, the study from r²SCAN's energies, in the same gap, has (+1/−1) at 2.83 eV.", "At a charge of +1, it has 1 N at 1.04 Å. At a charge of −1, it has 1 B at 1.30 Å.", "HSE06 often makes so wide a gap too narrow, by a few tenths of an eV or, in the widest, by over 2 eV, so levels may lie further from one edge or both than is given, and one just inside the true gap may be missed."]}, "run_times": {"this_property": ["Our DFT code, HSE06 single point (48 atoms, 2×2×2 k-mesh): 2.1 min on 16 vCPUs (Intel Xeon).", "Our DFT code, r²SCAN single point with band energies (48 atoms, 3×3×3 k-mesh, bands at 4 k-points): 8 s on 16 vCPUs (AMD EPYC).", "Our DFT code, r²SCAN DFPT Γ-point phonons, permittivity and Born charges with their ground state (48 atoms, 16 k-points, further k-points of its own for the field's response): 1.8 min on 16 vCPUs (AMD EPYC).", "pydefect, finite-size charge corrections, 14 runs: 2 to 3 s each on 4 vCPUs (AMD EPYC), summing to 41 s.", "Its runs, timed or not, include those on the perfect crystal, and the semilocal search for the defect's structures."]}}